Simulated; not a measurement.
{"formula": "YMo16O44", "space_group": "P1", "property": "refractive index and optical absorption", "method": {"name": "r²SCAN+U by independent particles, moved to HSE06's gap, without excitons, local fields, phonons or spin–orbit coupling", "program": "dft", "known_error": "We have no test on magnets, and in our tests on 54 other crystals with direct gaps over 1.2 eV, it missed the refractive index measured below the gap by 3% on average."}, "notes": ["Those differ slightly, which adds to the error of any difference between the runs, and can by itself fail a check.", "In a magnet one shift for all transitions is crude, and those within an ion's own shell, which colour many such crystals, are missing.", "The onsets share the error of HSE06's gap. In our one test on a magnet of a 4d or 5d metal HSE06's gap was about 2 eV wider than the measured one, and in 44 magnetic insulators of 3d metals it missed by 0.7 eV on average.", "Coordinates of k are in the reciprocal axes of the conventional cell.", "The remaining notes are on the crystal's structure and ground state.", "The gap in r²SCAN+U may be too narrow, but a U on Mo or W can also open a gap in a crystal that is really a metal.", "r²SCAN+U can choose the wrong magnetic order, or give one to a crystal that really has none.", "With a U, an order of the d orbitals can distort a crystal far more than it really does."], "caution": "Some of these results are doubtful; see the notes after them.", "values": {"refractive_index_at_long_wavelengths": 2.52, "electronic_permittivity": 6.37, "refractive_index_at_589_nm": 2.81, "refractive_index_at_589_nm_by_polarisation": {"at 39° from c": 2.65, "at 8° from a": 2.75, "at 39° from b": 3.07}, "birefringence_at_long_wavelengths": 0.168, "birefringence_at_589_nm": 0.423, "abbe_number": null, "onset_of_direct_absorption_at_1_per_μm_eV": 1.46, "onset_above_band_gap_eV": 0.57, "onset_of_direct_absorption_at_10_per_μm_eV": 1.82, "direct_absorption_at_589_nm_per_μm": 37, "efficiency_of_an_ideal_solar_cell_0.5_μm_thick_by_direct_absorption_percent": 18.1}, "structure": {"cell": {"a": 10.884, "b": 10.9, "c": 11.18, "alpha": 90.25, "beta": 118.83, "gamma": 119.95}, "sites": [["Y", "1a", 0, 0, 0], ["Mo", "1a", 0.1989, 0.3421, 0.625], ["Mo", "1a", 0.2303, 0.5761, 0.3822], ["Mo", "1a", 0.2544, 0.6285, 0.8704], ["Mo", "1a", 0.2725, 0.8376, 0.1505], ["Mo", "1a", 0.2786, 0.8586, 0.624], ["Mo", "1a", 0.2844, 0.1231, 0.8527], ["Mo", "1a", 0.2998, 0.1494, 0.4424], ["Mo", "1a", 0.313, 0.4349, 0.147], ["Mo", "1a", 0.6917, 0.57, 0.8525], ["Mo", "1a", 0.7057, 0.8534, 0.5582], ["Mo", "1a", 0.7222, 0.881, 0.1492], ["Mo", "1a", 0.7257, 0.1485, 0.3772], ["Mo", "1a", 0.7337, 0.163, 0.8497], ["Mo", "1a", 0.7545, 0.3763, 0.1284], ["Mo", "1a", 0.778, 0.4286, 0.6245], ["Mo", "1a", 0.8041, 0.655, 0.3771], ["O", "1a", 0.0009, 0.5258, 0.7486], ["O", "1a", 0.0077, 0.4795, 0.2538], ["O", "1a", 0.0436, 0.7697, 0.5039], ["O", "1a", 0.0922, 0.8396, 0.084], ["O", "1a", 0.1709, 0.0074, 0.9196], ["O", "1a", 0.1756, 0.0885, 0.255], ["O", "1a", 0.1755, 0.1994, 0.7428], ["O", "1a", 0.2048, 0.1983, 0.5082], ["O", "1a", 0.2265, 0.4622, 0.4958], ["O", "1a", 0.2312, 0.4787, 0.7439], ["O", "1a", 0.2325, 0.4971, 0.0002], ["O", "1a", 0.2407, 0.4457, 0.2579], ["O", "1a", 0.2457, 0.2525, 0.0832], ["O", "1a", 0.2607, 0.7227, 0.4917], ["O", "1a", 0.2709, 0.7125, 0.2519], ["O", "1a", 0.2778, 0.7786, 0.006], ["O", "1a", 0.279, 0.7568, 0.7466], ["O", "1a", 0.3058, 0.022, 0.7478], ["O", "1a", 0.3152, 0.0048, 0.5051], ["O", "1a", 0.4584, 0.0208, 0.2623], ["O", "1a", 0.4657, 0.4451, 0.7507], ["O", "1a", 0.4921, 0.269, 0.9966], ["O", "1a", 0.4982, 0.6936, 0.4954], ["O", "1a", 0.5058, 0.3086, 0.507], ["O", "1a", 0.5149, 0.7348, 0.0021], ["O", "1a", 0.5381, 0.5559, 0.2498], ["O", "1a", 0.545, 0.9804, 0.7377], ["O", "1a", 0.6896, 0.997, 0.4959], ["O", "1a", 0.6973, 0.9791, 0.2523], ["O", "1a", 0.728, 0.2453, 0.2514], ["O", "1a", 0.7294, 0.2231, 0.9942], ["O", "1a", 0.7353, 0.2877, 0.7489], ["O", "1a", 0.7427, 0.2788, 0.5026], ["O", "1a", 0.7595, 0.7526, 0.9203], ["O", "1a", 0.764, 0.5667, 0.741], ["O", "1a", 0.7757, 0.5062, 0.9963], ["O", "1a", 0.7769, 0.5273, 0.2535], ["O", "1a", 0.7766, 0.541, 0.4988], ["O", "1a", 0.7989, 0.8062, 0.49], ["O", "1a", 0.8285, 0.8041, 0.2585], ["O", "1a", 0.8337, 0.9152, 0.7461], ["O", "1a", 0.8404, 0, 0.086], ["O", "1a", 0.9147, 0.1617, 0.9162], ["O", "1a", 0.9625, 0.2334, 0.4985]], "relaxed_in": "r²SCAN+U (U = 2.7 eV on Mo)", "starting_structure": "a calculated one from the Materials Cloud three-dimensional crystals database, as copied in the data set Massive Atomic Diversity"}, "ground_state": {"method": "r²SCAN+U", "program": "dft", "energy_above_hull_meV_per_atom": 3, "magnetic_order": "ferrimagnetic"}, "notes_on_the_results": {"notes": ["Every transition is moved up by 0.01 eV, which makes the least direct gap 0.97 eV, as in HSE06. The band gap in HSE06 is 0.89 eV, and without a phonon or the flip of a spin nothing is absorbed between the two.", "The transition across r²SCAN+U's least direct gap, at a point near k = (−0.17, 0.24, 0.48), is forbidden or nearly so: its Kane energy 2|p|²/m is under 0.01 eV. The first transition at that point whose mean Kane energy is 1 eV or more lies 0.99 eV higher.", "Direct absorption that is under 1 per μm, but can still matter in a thick piece, begins at the least direct gap of 0.97 eV.", "The polarisations' onsets lie close together: their spread, from where one reaches 1 per μm to where all do, is 0.06 eV.", "Up to 8 eV, the mean ε₂, smoothed, has peaks of 8.5 at 2.1 eV and 6.3 at 5.2 eV.", "Light of 589 nm lies above the direct gap, so the index there is the real part of a complex one, which we haven't tested and which can change fast with the wavelength. The mean index doesn't rise from 656 nm to 486, where it is 3.43 and 1.93, so it has no Abbe number.", "Sunlight (AM1.5G) offers 52.1 mA/cm² above the band gap of 0.89 eV, of which a film 500 nm thick on a mirror, with no reflection at its front, absorbs 33.3 by direct transitions. With only the radiative loss of a perfect absorber with that gap, a film's efficiency would be 18.1%.", "HSE06 can hold up moments and open a false gap in a compound of a 4d or 5d metal that is really a metal, as many ruthenates and molybdates are.", "The remaining notes are on the crystal's structure and ground state.", "The crystal's relaxation began in space group R-3 with 61 atoms in the primitive cell, and didn't keep that symmetry."]}, "run_times": {"this_property": ["HSE06 single point with band energies (61 atoms, 8 k-points, bands at 3 k-points, spin-polarised): 3.1 min on 32 vCPUs (AMD EPYC).", "PBEsol+U single point, 2 runs (61 atoms, 4 k-points, spin-polarised): 40 to 83 s each on 4 vCPUs (Intel Xeon).", "PBEsol+U search for the lowest filling of the orbitals (61 atoms, 4 k-points, spin-polarised, light settings): 75 s on 16 vCPUs (AMD EPYC).", "HSE06 single point with band energies (61 atoms, 8 k-points, bands at 3 k-points, spin-polarised): 30 min on 32 vCPUs (Intel Xeon).", "r²SCAN+U single point with independent-particle optics (61 atoms, 48 k-points, 281 empty bands, spin-polarised): 2.5 h on 32 vCPUs (AMD EPYC).", "r²SCAN+U single point with independent-particle optics (61 atoms, 48 k-points, 1 k-point for the optics, 164 empty bands, spin-polarised): 13 min on 16 vCPUs (AMD EPYC).", "Together these used 101 vCPU-hours."]}}